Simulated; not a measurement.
{"material": "amorphous SiO₂/largely crystalline HfO₂ with an oxide layer of 75% Al and 25% Sr", "family": "dipole layers between amorphous silica and largely crystalline hafnia", "design": {"dopant": "Al", "codopant": "Sr", "share": 25}, "added_cations_1e14_per_cm2": {"Al": 5.44, "Sr": 1.81}, "method": "Learned potentials made this structure. NEP89 quenched the two films, and PET-MAD relaxed them, and then, with every mass set to 25 u, melted the middle of the stack at 5000 K, held it at 3200 K for 4.5 ps, cooled it to 1400 K in 9 ps and then to 100 K, and relaxed it. r²SCAN at 500 eV (PAW, Γ point, dipole correction) then relaxed it for up to 12 steps, towards 0.12 eV/Å. Atoms tagged 0 stayed where the potentials put them, and those tagged 2 moved as one body. The undoped stacks' and crystalline oxides' values were calculated beforehand in the DFT code, with the same PAW files. A threshold shift is the vacuum step of a blank, which is the same stack with a layer of HfO₂, less this stack's.", "check_against_measurements": "This method missed its check: for six elements, differences between mean shifts were 0.32 V off, where 0.25 was allowed and predicting no change gives 0.44. That supports a large change's direction, and not its size. The other quantities are unchecked. Measured with Al alone, in other stacks: +40 mV for each 10¹⁴/cm² (Suarez-Segovia et al., IEEE Electron Device Letters), and +0.12 V for 0.56 nm of its oxide (Zheng et al., IEEE Transactions on Electron Devices, 2022). Measured with Sr alone, in other stacks: the most negative of five caps of unknown dose (Kirsch et al., Applied Physics Letters, 2008), whose shifts were 0.25 to 0.6 V in size (Sivasubramani et al., VLSI Symposium 2007).", "limits": "There is no silicon channel, gate metal or fixed charge, and the layer was put at the interface by hand. The potentials have no explicit long-range electrostatics. PET-MAD's energies favour large dipoles more than r²SCAN's do, so it probably exaggerates differences between layers. The slab's free faces can set its gap. The melt's height is fixed by an assumed volume for each oxide, which the added thickness mostly repeats.", "note": "This is one small glass. Its step scatters from glass to glass by 0.6 to 1.2 V, depending on the layer, so only the mean of many is a prediction. A state's shares are as the DFT code divides it among the atoms, and another division would give other shares.", "zero_of_the_shifts": "The blank only adds HfO₂ to HfO₂, which should shift nothing, yet its vacuum step lies 0.26 ± 0.05 V from that of the stack with no layer, for an unknown cause. So the zero of these shifts is unsure by about that much, and those from the blank were mostly more negative than the measured ones. This layer's mean shift is negative from the blank and positive from the stack with no layer, so the calculation doesn't show which way it moves a threshold.", "threshold_shift_of_all_cells_V": {"mean": -0.218, "standard_error": 0.081, "cells": 128, "mean_from_the_stack_with_no_layer": 0.046}, "r2SCAN": {"vacuum_step_hafnia_less_silica_eV": -2.33, "slab_gap_eV": 3.106, "highest_filled_state_shares": {"Si": 0.04, "O": 0.94, "Hf": 0.0, "Sr": 0.02, "Al": 0.0}, "lowest_empty_state_shares": {"Si": 0.0, "O": 0.43, "Hf": 0.56, "Sr": 0.0, "Al": 0.01}, "threshold_shift_V": 0.729, "largest_force_left_eV_per_angstrom": 0.065, "dopants": {"Al": {"effective_coordination_number": 3.88, "oxygen_bond_angstrom": 1.782, "share_of_its_oxygens_on_Si": 0.5, "share_of_its_oxygens_on_Hf": 0.45}, "Sr": {"effective_coordination_number": 4.49, "oxygen_bond_angstrom": 2.529, "share_of_its_oxygens_on_Si": 0.82, "share_of_its_oxygens_on_Hf": 0.27}}, "Si_O_Si_bridges": 41, "oxygens_on_one_Si": 14, "O_O_bonds": 0}, "structure_from_the_learned_potentials": {"cell_angstrom": [10.5, 10.5, 29.0], "elements": "Si Si Si Si O Si O O O O O O O O Si O Si O O O O Si Si O Si O Si Si O Si O Si O O Si O O Si Si O Si O O O Si O Si O O O O O O O O Si O O O Si O O O O O O Si O O O Si O O O O Hf Hf Hf O O Hf O Hf O Hf O O Hf O O Hf Hf O O Hf Hf O O Hf Hf O O O O Hf O O Hf O Hf O O Hf O O O O O O O Hf O O O O Hf Hf O O O O O Hf Hf O O O O O O O O Hf Hf O O Sr O O Al O O Sr Al O Al Al Al O Al O O O", "tags": "1011010101001010100110011001000000101001000111001101111100101101010111101222222221111221111221211111112211122121212122121112112122111222121222221111111111111111111", "positions_angstrom": [[5.874, 9.197, 13.346], [0.029, 0.477, 6.422], [4.046, 0.424, 11.814], [1.485, 0.993, 10.155], [0.359, 4.674, 5.783], [7.201, 2.757, 11.083], [9.82, 3.483, 7.805], [5.78, 7.789, 14.133], [0.684, 6.24, 7.993], [4.739, 10.295, 10.445], [0.181, 1.954, 5.771], [3.672, 9.9, 8.074], [0.301, 7.279, 10.224], [10.15, 7.222, 5.794], [4.9, 3.755, 9.644], [7.643, 7.976, 5.872], [10.386, 5.948, 9.402], [6.54, 6.491, 7.67], [8.519, 3.264, 5.502], [6.7, 10.338, 14.297], [1.595, 7.914, 12.367], [5.299, 6.483, 8.682], [2.772, 0.63, 7.473], [4.055, 5.223, 12.853], [8.3, 0.25, 14.204], [7.267, 3.893, 7.724], [9.726, 9.904, 8.943], [3.066, 4.859, 11.6], [4.418, 3.445, 8.174], [9.18, 8.419, 6.299], [9.658, 9.838, 5.623], [4.358, 3.107, 6.603], [4.987, 6.878, 5.591], [2.139, 1.494, 8.701], [0.46, 3.591, 11.631], [1.559, 10.446, 6.631], [4.521, 1.778, 12.44], [0.732, 6.16, 6.363], [6.57, 6.749, 6.082], [5.171, 7.945, 9.374], [3.713, 6.039, 6.254], [9.44, 8.628, 7.918], [3.912, 6.239, 7.858], [8.414, 3.19, 10.053], [4.09, 9.179, 9.475], [2.684, 6.158, 10.744], [8.556, 4.02, 8.679], [9.779, 0.637, 7.867], [4.403, 9.738, 12.946], [9.056, 10.229, 12.916], [2.232, 6.563, 5.861], [0.656, 2.223, 10.797], [5.522, 5.314, 9.802], [7.366, 1.316, 11.758], [10.058, 3.316, 12.947], [0.203, 10.154, 15.619], [7.074, 5.351, 5.431], [8.817, 5.601, 9.002], [6.93, 3.871, 12.205], [9.993, 3.36, 6.194], [0.195, 4.719, 10.462], [2.487, 0.53, 11.336], [3.708, 4.437, 5.906], [0.57, 10.179, 9.82], [3.584, 1.677, 6.514], [3.605, 3.753, 10.584], [7.146, 3.866, 6.1], [5.954, 2.653, 10.038], [2.707, 8.56, 10.021], [8.497, 9.883, 9.937], [1.798, 7.536, 10.856], [5.812, 2.971, 5.87], [10.106, 4.13, 15.783], [0.698, 6.691, 23.516], [7.702, 6.691, 23.509], [4.202, 0.072, 22.038], [5.951, 2.737, 23.139], [7.701, 0.074, 22.04], [5.951, 4.207, 21.746], [9.453, 6.736, 21.553], [9.45, 2.736, 23.145], [5.956, 10.266, 17.726], [5.937, 1.151, 19.41], [7.638, 0.264, 19.972], [0.609, 4.476, 17.695], [5.952, 6.735, 21.553], [9.452, 4.208, 21.755], [2.531, 1.91, 16.021], [0.618, 7.883, 19.589], [6.094, 5.553, 17.592], [7.923, 9.506, 17.455], [7.702, 5.322, 22.036], [7.697, 3.884, 23.566], [0.771, 5.369, 19.742], [0.701, 5.324, 22.041], [5.978, 6.713, 15.885], [4.594, 2.765, 19.151], [2.172, 6.016, 17.512], [2.5, 6.586, 19.462], [2.808, 1.772, 19.403], [2.783, 3.497, 14.984], [4.163, 0.862, 15.727], [2.448, 1.488, 21.556], [2.45, 9.46, 21.755], [9.069, 1.743, 19.391], [7.744, 5.46, 19.91], [2.844, 0.386, 17.785], [0.699, 0.074, 22.041], [5.953, 1.484, 21.556], [9.369, 6.746, 19.441], [2.447, 6.738, 21.558], [0.434, 9.521, 17.086], [4.201, 5.323, 22.037], [7.238, 5.502, 14.886], [4.203, 6.689, 23.511], [4.14, 0.344, 19.96], [9.45, 9.459, 21.75], [4.202, 3.882, 23.564], [7.215, 2.762, 19.17], [5.952, 9.456, 21.749], [6.002, 4.588, 19.224], [4.188, 5.448, 19.877], [10.059, 3.254, 18.72], [0.7, 1.442, 23.516], [9.739, 6.034, 17.554], [8.996, 6.064, 15.625], [2.451, 2.736, 23.142], [0.86, 0.596, 19.8], [7.7, 9.133, 23.566], [0.698, 9.134, 23.567], [2.094, 2.917, 17.759], [9.053, 9.974, 15.483], [1.429, 9.462, 18.75], [2.45, 7.987, 23.143], [4.202, 9.131, 23.565], [0.701, 3.884, 23.569], [8.438, 8.357, 18.902], [7.701, 1.442, 23.515], [7.732, 7.719, 16.35], [4.2, 1.44, 23.51], [2.451, 4.209, 21.752], [9.45, 1.487, 21.559], [5.951, 7.985, 23.139], [9.45, 7.986, 23.139], [3.068, 8.351, 18.855], [4.242, 5.711, 15.594], [6.461, 6.172, 12.279], [8.926, 0.684, 17.78], [6.816, 8.916, 12.058], [4.317, 10.018, 16.905], [9.927, 7.006, 14.287], [0.59, 1.307, 15.394], [5.915, 2.512, 14.007], [3.062, 6.898, 16.242], [8.407, 1.826, 14.621], [0.989, 7.73, 13.93], [9.901, 2.772, 14.595], [7.958, 10.186, 11.513], [2.079, 6.565, 14.782], [3.11, 5.104, 14.351], [1.801, 4.22, 12.386], [4.186, 8.283, 16.433], [1.116, 9.318, 14.646]]}, "structure_after_r2SCAN": {"cell_angstrom": [10.5, 10.5, 29.0], "elements": "Si Si Si Si O Si O O O O O O O O Si O Si O O O O Si Si O Si O Si Si O Si O Si O O Si O O Si Si O Si O O O Si O Si O O O O O O O O Si O O O Si O O O O O O Si O O O Si O O O O Hf Hf Hf O O Hf O Hf O Hf O O Hf O O Hf Hf O O Hf Hf O O Hf Hf O O O O Hf O O Hf O Hf O O Hf O O O O O O O Hf O O O O Hf Hf O O O O O Hf Hf O O O O O O O O Hf Hf O O Sr O O Al O O Sr Al O Al Al Al O Al O O O", "tags": "1011010101001010100110011001000000101001000111001101111100101101010111101222222221111221111221211111112211122121212122121112112122111222121222221111111111111111111", "positions_angstrom": [[5.849, 9.255, 13.316], [0.029, 0.477, 6.422], [4.036, 0.457, 11.789], [1.475, 1.009, 10.147], [0.359, 4.674, 5.783], [7.196, 2.794, 11.082], [9.82, 3.483, 7.805], [5.74, 7.835, 14.078], [0.684, 6.24, 7.993], [4.736, 10.313, 10.433], [0.181, 1.954, 5.771], [3.672, 9.9, 8.074], [0.277, 7.306, 10.205], [10.15, 7.222, 5.794], [4.891, 3.758, 9.642], [7.643, 7.976, 5.872], [10.381, 5.962, 9.387], [6.54, 6.491, 7.67], [8.519, 3.264, 5.502], [6.671, 10.381, 14.292], [1.582, 7.933, 12.332], [5.299, 6.483, 8.682], [2.772, 0.63, 7.473], [4.036, 5.292, 12.816], [8.262, 0.32, 14.173], [7.267, 3.893, 7.724], [9.726, 9.904, 8.943], [3.051, 4.892, 11.571], [4.418, 3.445, 8.174], [9.18, 8.419, 6.299], [9.658, 9.838, 5.623], [4.358, 3.107, 6.603], [4.987, 6.878, 5.591], [2.139, 1.494, 8.701], [0.455, 3.623, 11.615], [1.559, 10.446, 6.631], [4.518, 1.812, 12.404], [0.732, 6.16, 6.363], [6.57, 6.749, 6.082], [5.168, 7.942, 9.388], [3.713, 6.039, 6.254], [9.44, 8.628, 7.918], [3.912, 6.239, 7.858], [8.418, 3.198, 10.059], [4.092, 9.186, 9.471], [2.658, 6.174, 10.698], [8.556, 4.02, 8.679], [9.779, 0.637, 7.867], [4.375, 9.778, 12.928], [9.038, 10.266, 12.913], [2.232, 6.563, 5.861], [0.669, 2.253, 10.796], [5.518, 5.316, 9.803], [7.37, 1.361, 11.772], [10.035, 3.37, 12.923], [0.171, 10.248, 15.56], [7.074, 5.351, 5.431], [8.817, 5.601, 9.002], [6.912, 3.923, 12.186], [9.993, 3.36, 6.194], [0.191, 4.746, 10.452], [2.477, 0.544, 11.325], [3.708, 4.437, 5.906], [0.561, 10.192, 9.829], [3.584, 1.677, 6.514], [3.595, 3.767, 10.581], [7.146, 3.866, 6.1], [5.952, 2.666, 10.041], [2.703, 8.583, 10.014], [8.494, 9.905, 9.935], [1.782, 7.555, 10.822], [5.812, 2.971, 5.87], [10.065, 4.222, 15.745], [0.646, 6.885, 23.461], [7.649, 6.885, 23.454], [4.149, 0.266, 21.983], [5.898, 2.93, 23.084], [7.648, 0.268, 21.985], [5.898, 4.401, 21.691], [9.401, 6.93, 21.498], [9.398, 2.93, 23.09], [5.902, 10.43, 17.67], [5.88, 1.316, 19.351], [7.571, 0.435, 19.927], [0.576, 4.614, 17.642], [5.9, 6.929, 21.498], [9.399, 4.401, 21.7], [2.484, 2.026, 15.972], [0.572, 8.035, 19.516], [6.048, 5.633, 17.543], [7.851, 9.633, 17.395], [7.649, 5.516, 21.981], [7.644, 4.078, 23.511], [0.728, 5.522, 19.695], [0.649, 5.518, 21.986], [5.947, 6.802, 15.829], [4.534, 2.932, 19.105], [2.145, 6.152, 17.466], [2.456, 6.749, 19.404], [2.75, 1.936, 19.344], [2.732, 3.613, 14.955], [4.127, 1.003, 15.679], [2.395, 1.681, 21.501], [2.397, 9.654, 21.7], [9.013, 1.893, 19.322], [7.691, 5.632, 19.862], [2.812, 0.537, 17.74], [0.646, 0.268, 21.986], [5.9, 1.678, 21.501], [9.321, 6.897, 19.375], [2.395, 6.932, 21.503], [0.448, 9.641, 17.026], [4.148, 5.517, 21.982], [7.196, 5.577, 14.862], [4.15, 6.883, 23.456], [4.087, 0.519, 19.913], [9.398, 9.652, 21.695], [4.149, 4.076, 23.509], [7.172, 2.912, 19.089], [5.899, 9.65, 21.694], [5.95, 4.727, 19.189], [4.142, 5.621, 19.835], [10.028, 3.397, 18.681], [0.648, 1.636, 23.461], [9.697, 6.162, 17.506], [8.948, 6.154, 15.588], [2.398, 2.93, 23.086], [0.823, 0.75, 19.756], [7.647, 9.327, 23.511], [0.645, 9.328, 23.512], [2.043, 3.056, 17.705], [9.02, 10.064, 15.468], [1.401, 9.614, 18.708], [2.397, 8.18, 23.088], [4.149, 9.325, 23.51], [0.649, 4.078, 23.514], [8.387, 8.509, 18.85], [7.649, 1.635, 23.46], [7.677, 7.822, 16.323], [4.148, 1.634, 23.455], [2.398, 4.403, 21.697], [9.398, 1.681, 21.504], [5.899, 8.179, 23.084], [9.397, 8.179, 23.084], [3.041, 8.513, 18.836], [4.2, 5.825, 15.556], [6.45, 6.239, 12.195], [8.893, 0.791, 17.743], [6.802, 8.98, 12.041], [4.273, 10.153, 16.849], [9.882, 7.085, 14.253], [0.545, 1.402, 15.341], [5.878, 2.585, 13.988], [3.027, 7.027, 16.179], [8.37, 1.897, 14.588], [0.941, 7.803, 13.88], [9.869, 2.842, 14.568], [7.952, 10.235, 11.499], [2.037, 6.658, 14.738], [3.075, 5.21, 14.306], [1.789, 4.265, 12.37], [4.13, 8.421, 16.386], [1.052, 9.401, 14.571]]}, "run_times": ["melt and quench of 2 cells with the learned potential PET-MAD, 64 runs (163 atoms): 3,071 to 5,896 s each on 4 vCPUs (AMD EPYC, Intel Xeon).", "r²SCAN relaxation, 128 runs (163 atoms): 116 to 960 s each on 16 vCPUs (AMD EPYC, Intel Xeon).", "HSE06 single point, 4 runs (163 atoms): 497 to 855 s each on 16 vCPUs (AMD EPYC, Intel Xeon)."]}